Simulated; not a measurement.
{"formula": "Cu2CoSnS4", "space_group": "I-42m", "property": "relaxed structure and ground state", "method": {"name": "vdW-DF3-opt2", "program": "VASP 6.6.1", "in_general": "The crystal is relaxed with density functional theory in VASP, a plane-wave PAW code, using vdW-DF3-opt2, a nonlocal van der Waals functional, with spin. DFT starts from a learned potential's guess (PET-MAD or PET-OMat) where that lies near the starting structure, and from the starting structure too where the guess goes far. A few collinear magnetic orders are tried wherever a moment survives, and the relaxation keeps the starting symmetry unless such an order lowers it. All this is at 0 K, for perfectly ordered crystals, without zero-point energy, spin–orbit coupling or a Hubbard U. VASP gives the energies, forces and stresses, and our own optimiser moves the atoms and the cell, with the stress corrected for the finite cutoff.", "caveats": ["This functional's exchange is a GGA's, which makes a magnetic insulator's gap far too narrow, or closes it. In our test rev-vdW-DF2 gave NiCl₂ 1.0 eV, where HSE06 gave 4.2.", "The ground state's runs didn't search the filling of the open d or f shell, so a state of lower energy, perhaps with a gap, may have been missed."]}, "notes": ["This functional's exchange is a GGA's, which makes a magnetic insulator's gap far too narrow, or closes it. In our test rev-vdW-DF2 gave NiCl₂ 1.0 eV, where HSE06 gave 4.2."], "caution": "Some of these results are doubtful; see the notes after them.", "values": {"volume_Å3_per_atom": 19.2, "density_g_per_cm3": 4.68, "formation_energy_eV_per_atom": -0.358, "band_gap_eV": 0.0, "magnetic_order": "antiferromagnetic", "net_spin_moment_μB_per_formula_unit": 0.0, "largest_atomic_spin_moment_μB": 1.84}, "structure": {"cell": {"a": 5.379, "c": 10.617}, "sites": [["Cu", "4d", 0, 0.5, 0.25], ["Co", "2a", 0, 0, 0], ["Sn", "2b", 0, 0, 0.5], ["S", "8i", 0.229, 0.229, 0.1314]], "relaxed_in": "vdW-DF3-opt2", "starting_structure": "a measured one from the Crystallography Open Database", "before_relaxation": {"space_group": "I-42m", "cell": {"a": 5.396, "c": 10.789}, "sites": [["Cu", "4d", 0, 0.5, 0.25], ["Co", "2a", 0, 0, 0], ["Sn", "2b", 0, 0, 0.5], ["S", "8i", 0.2421, 0.2421, 0.1332]]}}, "measured": ["Measured at an unlisted temperature: a = 5.396 Å and c = 10.789 Å (Gulay et al., Journal of Alloys and Compounds 377, 306, 2004; COD 1533607). The relaxed volume is 2.2% smaller. In the measured cell, the relaxed fractional coordinates put every atom within 0.11 Å of its measured place. One Co atom's 4 nearest S in the measured crystal lie at a mean of 2.34 Å, and in the relaxed one the same atoms lie at a mean of 2.23 Å. Either the calculation or the measurement may be at fault, since published coordinates are often much less sure than the cell."], "notes_on_the_results": {"notes": ["Relaxed Cu₂CoSnS₄: space group I-42m, 8 atoms in the primitive cell, 19.20 Å³ per atom, 4.68 g/cm³", "Neighbours: Cu has 4 S at 2.29 Å [CuS₄ tetrahedron]. Co has 4 S at 2.23 Å [CoS₄ tetrahedron, angles 103 to 113°]. Sn has 4 S at 2.49 Å [SnS₄ tetrahedron]. S has 1 Co at 2.23 Å, 2 Cu at 2.29 Å and 1 Sn at 2.49 Å. The shortest Cu–Co distance is 3.78 Å, Cu–Sn 3.78 Å, Cu–Cu 3.80 Å and Co–Sn 3.80 Å.", "Formation energy: −0.358 eV per atom, from fcc Cu (space group Fm-3m), ferromagnetic hcp Co (space group P6_3/mmc), white Sn (space group I4_1/amd; vdW-DF3-opt2 puts this form 13 meV per atom lower than grey Sn) and orthorhombic S₈ (space group Fddd).", "Magnetism: antiferromagnetic, with no net moment. Spins are opposed in half of the Co–Co pairs at 5.38 Å and in half at 6.53 Å. The spins form alternating (101) layers, 4.8 Å apart. The moments within atomic spheres, whose radii are about 0.4 of each atom's shortest bond and so grow with it, are Cu ±0.04, Co ±1.84, S ±0.05 μB.", "This is the lowest state found from seven collinear starts. On the structure relaxed from parallel spins, rougher runs with fewer k-points give the states these energies in meV per Co, by the share of Co–Co pairs that are opposed: this order (half at 5.39 Å and half at 6.53 Å), −61; none at 5.39 Å and all at 6.53 Å, −51; all at 5.39 Å and half at 6.53 Å, −34; parallel, 0. With each relaxed and with the full k-points, this state lies 61 meV per Co below parallel spins. The list leaves out the state without moments, which lies at +360.", "By our own fit to the orders' energies, the couplings compete. So a non-collinear order, which this search leaves out, is likely to be lower.", "This order shifts atoms by up to 0.01 Å, which is averaged out in the structure above.", "Band gap (vdW-DF3-opt2): none, or under 0.05 eV, as the valence and conduction bands touch or nearly do. They are at most 0.01 eV apart, and the search goes no further. The density of states at the Fermi level, averaged over about 0.1 eV, is 0.09 per eV per atom."]}, "run_times": {"this_calculation": ["VASP, vdW-DF3-opt2 single point, 9 runs (8 atoms): from 32 s (32 k-points, spin-polarised, light settings) to 16 min (75 k-points, spin-polarised, light settings) on 16 vCPUs, summing to 25 min.", "VASP, vdW-DF3-opt2 single point, 6 runs (16 atoms, spin-polarised): from 2.3 min (72 k-points, light settings) to 5.2 min (144 k-points) on 32 vCPUs, summing to 20 min.", "The learned potential PET-OMat, finite-difference Hessian to precondition DFT's relaxation, 5 runs: from 11 s to 13 s (both of those: 8 atoms) on 4 vCPUs (AMD EPYC), summing to 60 s.", "VASP, vdW-DF3-opt2 relaxation, 3 runs (8 atoms, spin-polarised): from 4.6 min (147 k-points, 4 steps) to 7.7 min (128 k-points, 5 steps) on 16 vCPUs, summing to 20 min.", "VASP, vdW-DF3-opt2 relaxation, 2 runs (16 atoms, 64 k-points, spin-polarised, 3 steps): 8.6 to 9.2 min each on 32 vCPUs.", "VASP, vdW-DF3-opt2 single point with band energies (16 atoms, 144 k-points, bands at 197 k-points, spin-polarised): 22 min on 32 vCPUs (Intel Xeon).", "Together these used 43 vCPU-hours."]}}